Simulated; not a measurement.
{"material": "amorphous Si₅₈Al₄₂ oxynitride with 47% N", "nominal_atomic_percent": {"Al": 17.15, "N": 27.81, "O": 31.36, "Si": 23.68}, "how_its_cells_were_made": "The learned potential PET-MAD-S 1.6 cooled 6 melts of about 100 atoms (starting temperature 3800 to 4300 K) at 85 to 94 K/ps, with its pressure corrected to DFT's, to 45% of their starting temperature, and then to 300 K in a few ps. VASP, in r²SCAN+rVV10 without spin, then relaxed each glass's atoms and volume at 0 K. Springs kept the hot anions from pairing. So fast a quench leaves more disorder than a real glass has, and the composition may really crystallise or unmix.", "cells": 6, "density": {"method": "The volume that VASP's r²SCAN+rVV10 gave after the learned potential's quench.", "known_error": "It was 4% from the measured density (root mean square) in 45 oxide glasses and dense films.", "g_per_cm3": 2.94}, "thermal_conductivity": {"method": "Calculated by the harmonic theory of Allen and Feldman, in r²SCAN+rVV10 without spin, by our plane-wave PAW DFT code. That relaxed each cell's atoms again at its volume, to 0.003 eV/Å, and found its force constants by perturbation theory, at 500 eV and Γ. They were interpolated to 4×4×4 wavevectors, with the long-ranged forces of the Born charges. A mode's diffusivity sums its couplings to the others by the heat flux, and we gave that sum's delta function a Gaussian's standard deviation of 1.6 to 1.7 meV, which is four spacings of the lower half of the modes. The modes have Bose–Einstein statistics, and the structure is frozen at every temperature. Anharmonicity, the long free paths of sound waves, any electrons' heat and a film's interfaces are left out.", "known_error": "It usually reads low, and it failed its check on films. For about 55 bulk oxide glasses at room temperature, it gave a median 0.8 of the measured value, and 0.65 to 1.1 for eight in ten. About a quarter of those were measured as diffusivities, which we multiplied by our own heat capacities. For 19 oxide and nitride films the median was 0.8 too, but that range was 0.5 to 1.6, and it predicted the changes between one laboratory's films no better than assuming none. In–Zn and In–Ga–Zn oxides read 0.45 to 0.75, and no oxide of Hf or Zr could be checked. Other temperatures are nearly unchecked, and the cold values can be much lower still, as Si₃N₄'s was at 100 K.", "numerical_tests": "In tests on three to fourteen oxide cells each, other k-points, a higher cutoff or HSE06 moved the value at 300 K by under 2%. Twice the atoms moved Al₂O₃'s by 2%, and SiO₂'s by −1 ± 8%. VASP's force constants, with our own sum, agreed within 3% in two cells.", "cautions": ["Some of these results are doubtful; see the notes after them."], "at_300_k_w_per_m_k": 1.32, "its_standard_error_over_the_cells": 0.04, "by_cell_at_300_k_w_per_m_k": {"1": 1.24, "2": 1.32, "3": 1.31, "4": 1.36, "5": 1.21, "6": 1.47}, "thermal_diffusivity_at_300_k_mm2_per_s": 0.611, "by_temperature_w_per_m_k": {"100 K": 0.507, "150 K": 0.804, "200 K": 1.03, "250 K": 1.2, "300 K": 1.32, "400 K": 1.49, "500 K": 1.58, "600 K": 1.65}, "notes_on_the_results": {"cautions": ["In cells 3, 4 and 6, halving or doubling the Gaussian changes the value at 100 K by 10 to 13%."]}}, "minimum_thermal_conductivity": {"method": "Cahill and Pohl's formula, for comparison, with the speeds of sound from Voigt's averages of VASP's r²SCAN+rVV10 elastic constants. For those a learned potential proposed how the ions follow a strain.", "known_error": "For about 75 oxides and nitrides, the value at 300 K was a median 1.0 times the measured one, and 0.7 to 1.6 for eight in ten. Such cells' Young's moduli average about a fifth under the measured ones, so the speeds are probably a tenth low.", "longitudinal_and_transverse_speeds_km_per_s": [8.67, 4.88], "at_300_k_w_per_m_k": 1.5, "at_high_temperature_w_per_m_k": 2.0}, "thermodynamics": {"method": "Our harmonic sums over the same r²SCAN+rVV10 modes of our DFT code, at constant volume.", "known_error": "They weren't checked against measurements. They leave out anharmonicity, expansion, the glass transition and the configurational entropy.", "heat_capacity_j_per_g_k": {"100 K": 0.204, "150 K": 0.364, "200 K": 0.508, "250 K": 0.632, "300 K": 0.733, "400 K": 0.883, "500 K": 0.981, "600 K": 1.04}, "vibrational_entropy_at_300_k_j_per_k_and_mole_of_atoms": 11.9, "zero_point_energy_mev_per_atom": 102.0}, "vibrations": {"method": "Our sums over the same harmonic r²SCAN+rVV10 modes and Allen–Feldman diffusivities of our DFT code, with the cells pooled. A participation ratio is 1 where all atoms share a mode's energy equally.", "known_error": "They weren't checked against measurements. In four cells of various glasses, VASP's wavenumbers agreed within about 5 cm⁻¹ (root mean square). So small a cell describes the lowest band poorly, and overstates a localised mode's participation ratio.", "columns": ["per cent of the modes", "their mean diffusivity in mm²/s", "per cent of the conductivity at 300 K", "their mean participation ratio at Γ", "per cent of the infrared intensity at Γ, by the Born charges of every cell"], "by_wavenumber_per_cm": {"0 to 100": [1.9, 1.603, 8.2, 0.28, 0.3], "100 to 200": [9.4, 0.847, 21.1, 0.46, 1.2], "200 to 300": [13.2, 0.735, 23.8, 0.47, 2.5], "300 to 400": [13.8, 0.642, 19.4, 0.48, 4.8], "400 to 500": [11.6, 0.535, 11.9, 0.48, 7.7], "500 to 600": [9.4, 0.433, 6.5, 0.41, 8.2], "600 to 700": [9.2, 0.341, 4.1, 0.36, 10.7], "700 to 800": [8.1, 0.246, 2.1, 0.27, 14.2], "800 to 900": [7.4, 0.225, 1.3, 0.21, 18.1], "900 to 1000": [6.1, 0.211, 0.8, 0.15, 13.8], "1000 to 1100": [6.0, 0.226, 0.6, 0.14, 11.8], "1100 to 1200": [3.4, 0.232, 0.3, 0.1, 5.6], "1200 to 1300": [0.5, 0.082, 0.0, 0.03, 1.0]}}, "dielectric_response": {"method": "Perturbation theory in r²SCAN+rVV10 by our DFT code, on a shifted 2×2×2 mesh, with the ions' part from the harmonic modes at Γ. One soft mode can dominate that part in a cell, so these are medians over every cell.", "known_error": "These weren't themselves checked against measurements. In 356 oxide cells both constants were a median 2% above those of a method in VASP, whose static constant erred by about 25% against measured oxides. That one was 1.6 to 1.8 times too high for five of nine films with much La or Zr, and only 0.4 to 0.6 of the four highest measured constants, those of Nb₂O₅, SrTa₂O₆, LaLuO₃ and a bismuth borate.", "electronic_dielectric_constant": 3.29, "static_dielectric_constant": 8.69, "mean_born_charges_e": {"Al": 2.8, "N": -2.26, "O": -1.93, "Si": 3.19}}, "run_times": ["r²SCAN+rVV10 relaxation, perturbation theory with a field and Allen–Feldman sums in our DFT code, 6 runs (98 to 103 atoms): 306 to 354 s each on 16 vCPUs (AMD EPYC)."]}